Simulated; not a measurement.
{"formula": "ScNiB3", "space_group": "Cmcm", "property": "plasma frequency and Fermi velocity", "method": {"name": "r²SCAN", "program": "The DFT code and BoltzTraP2 26.3.1", "known_error": "In our tests on 28 metals, its plasma frequencies missed the measured ones by 13% in the median and were mostly too high, most of all in the magnets Fe and FeSn, at 1.7 and 2.6 times the measured."}, "notes": ["BoltzTraP2 interpolated the bands from 983 irreducible k-points. The sums over the Fermi surface are at 300 K, without spin–orbit coupling. The plasma frequency is Drude's, unscreened. All electrons are taken to have one mean free path λ, which isn't calculated. Correlations that make electrons heavier are left out."], "values": {"plasma_frequency_eV": 2.9, "rms_fermi_velocity_1e5_m_per_s": 3.99, "resistivity_times_mean_free_path_1e-16_ohm_m2": 25.9, "lowest_plasma_frequency_eV": 2.54, "highest_plasma_frequency_eV": 3.36, "resistivity_times_mean_free_path_along_best_axis_1e-16_ohm_m2": 21.1, "resistivity_times_mean_free_path_along_worst_axis_1e-16_ohm_m2": 34.2}, "structure": {"cell": {"a": 3.342, "b": 17.788, "c": 3.077}, "sites": [["Sc", "4c", 0, 0.0765, 0.25], ["Ni", "4c", 0, 0.7908, 0.25], ["B", "4c", 0, 0.3714, 0.25], ["B", "4c", 0, 0.4747, 0.25], ["B", "4c", 0, 0.678, 0.25]], "relaxed_in": "r²SCAN", "starting_structure": "a calculated one from the Alexandria database"}, "ground_state": {"method": "r²SCAN", "program": "dft", "energy_above_hull_meV_per_atom": 64, "magnetic_order": "none"}, "notes_on_the_results": {"notes": ["The plasma frequency is 3.36 eV along c, 2.75 along a and 2.54 along b, with a root mean square of 2.90. On their own k-mesh, these sums have 0.19 states per eV and atom at the Fermi level.", "The resistivity times λ is 21.1 × 10⁻¹⁶ Ω m² along c, 25.6 along a and 34.2 along b, with a harmonic mean of 25.9."]}, "run_times": {"this_property": ["r²SCAN single point with band energies (10 atoms, 528 k-points, bands at 152 k-points): 17 s on 4 vCPUs (AMD EPYC).", "r²SCAN single point with band energies, 4 runs (10 atoms, 528 k-points): from 4 s (bands at 320 k-points) to 11 s (bands at 983 k-points) on 16 vCPUs (AMD EPYC), summing to 34 s.", "BoltzTraP2, band interpolation and Boltzmann transport, 3 runs (10 atoms, 4 bands): from 3 s (152 irreducible k-points) to 6 s (983 irreducible k-points) on 4 vCPUs (AMD EPYC), summing to 13 s.", "Together these used 11 vCPU-minutes."]}}